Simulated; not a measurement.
{"formula": "Ba12Au6Sb", "space_group": "Im-3", "property": "orbital make-up of the electronic states", "method": {"name": "r²SCAN, with Löwdin's projections of the states", "program": "our DFT code", "known_error": "In our tests on 61 crystals, our DFT code and VASP agreed within 0.05 eV on a centre and 1 point on a share nine times in ten, but another choice of orbitals often changes a share by 10 to 60% of itself, and typically moves a centre by 0.1 eV, or by 0.3 for an early metal's d and 0.7 for a metal's p."}, "notes": ["Our DFT code projects the states on free atoms' orbitals, made orthogonal by Löwdin's method, and our own script averages over energy, so counts and shares are approximate.", "The values leave out spin–orbit coupling."], "caution": "Some of these results are doubtful; see the notes after them.", "values": {"filled_shells": null, "shares_at_the_fermi_level_percent": null}, "structure": {"cell": {"a": 11.572}, "sites": [["Ba", "24g", 0, 0.1773, 0.3046], ["Au", "12e", 0.1272, 0, 0.5], ["Sb", "2a", 0, 0, 0]], "relaxed_in": "r²SCAN", "starting_structure": "a calculated one from the Alexandria database"}, "ground_state": {"method": "r²SCAN", "program": "our DFT code", "energy_above_hull_meV_per_atom": 49, "magnetic_order": "none", "kind_of_order_is_decided_in_this_method": false}, "notes_on_the_results": {"notes": ["A run for this analysis departs from the ground state's: a moment differs by 0.53 μB. So one of the two isn't converged, or they are in different states. For that reason its figures, which follow, don't count as the crystal's values. Filled states per atom, of the shells that this analysis covers, with their centre, and in brackets their mean energies around the 10% and the 90% mark: Ba 5p, 6.0 electrons at −14.49 eV (−14.74 to −14.29); Au 5d, 9.8 electrons at −4.70 eV (−5.30 to −4.28); Sb 5s, 1.9 electrons at −8.76 eV (−8.80 to −8.23); Sb 5p, 4.9 electrons at −1.99 eV (−2.33 to −1.11). Energies are from the Fermi level, and states are counted down to −12 eV, or −17 for Ba 5p, Sb 5s and Sb 5p. A shell may have gaps between its marks, and a little weight in a distant band can pull either one far out.", "A run for this analysis departs from the ground state's: a moment differs by 0.53 μB. So one of the two isn't converged, or they are in different states. For that reason its figures, which follow, don't count as the crystal's values. States at the Fermi level, per eV and per atom of each element: Ba 5d 1.297, Au 5d 0.045, Sb 5s 0.014 and Sb 5p 0.356. So the states there are 75% Ba 5d, 1% Au 5d, 2% Sb 5p and 22% in other orbitals. The d shell of Ba is wide enough to take in part of its neighbours' states, so its share can be too high. All the states, of both spins, per eV and atom: 1.086 at the Fermi level. Below it they average 0.886 over 0.3 eV and 0.526 over 1.5 eV, and above it 0.933 and 1.100. Within 1.5 eV of the Fermi level, and averaged over about 0.1 eV, that density is highest (1.47) at +0.95 eV. It is lowest (0.048) at the lower end of that range.", "The remaining notes are on the crystal's structure and ground state.", "No moments are counted, by the atomic spheres and the net moment, but the run that gives the ground state's energy is spin-polarised, which the real crystal may not be. Its spin density's absolute value adds up to 0.20 μB per atom. Other results here may be for a state without spin. A rougher run with a net moment of 2 μB held in the primitive cell lay 5.1 meV per atom lower, so a state with moments probably lies lower."]}, "run_times": {"this_property": ["Our DFT code, r²SCAN single point with density of states, 4 runs (19 atoms, 8×8×8 k-mesh for the density of states, spin-polarised): from 2.1 min to 11 min (both of those: 7×7×7 k-mesh) on 16 vCPUs, summing to 20 min.", "Of these, the runs added for the analysis of the shells (methods run: r²SCAN) used 96 vCPU-minutes.", "Of these, the runs added for the analysis of the Fermi level (methods run: r²SCAN) used 3.6 vCPU-hours.", "A calculation may also rest on runs that weren't added for it."]}}